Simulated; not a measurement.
{"material": "Two layers of GaSe-type AlSe, antiparallel", "series": ["One layer on GaSe-type AlSe, antiparallel, on a common lattice: the upper layer changes", "GaSe-type AlSe on one layer, antiparallel, on a common lattice: the lower layer changes", "Bilayers of one compound, of GaSe's type, with a centre of inversion: the compound changes"], "method": "Plane-wave PAW DFT in VASP, with static nuclei and a dipole correction, for a free-standing stack. It's relaxed in r²SCAN+rVV10 at 380 eV and 12×12 k-points, and again in each of rev-vdW-DF2, optB86b-vdW and LDA, on that method's own lattice. The lattice is the lone layer's. HSE06-D3(BJ) gives single points on the r²SCAN+rVV10 structures, at 350 eV and 9×9 k-points. Levels are generalised Kohn–Sham ones, on the mesh and the lines of symmetry, or for HSE06 on its mesh and at the main method's edges and valleys. Spin–orbit coupling is left out unless it's named, and starts with spin were tried in r²SCAN+rVV10. Each layer's type of structure is assumed, and it may never have been made in that form. The whole upper layer is shifted along the cell's long diagonal, and at each shift only its mean place in the plane is held. Each stacking keeps its symmetry, which in the hollows is threefold. Barriers and stresses are read from a Fourier series through those energies and slopes. Real bilayers switch by moving their walls, so the barrier gives no coercive field. The FFT grids are set by hand, so that compared runs share them, and VASP warns wherever one is under its accurate size.", "definitions": "In the eclipsed stacking the facing anions lie over each other, and the hollow ones are a third and two thirds of the cell's long diagonal from it. A stacking's letters are its planes' sites from the bottom, with capitals for the anions and a space between layers. Two layers are parallel if the sites run the same way from the first plane of each to its second. The binding energy is against the layers alone on the same lattice, per area of one interface, and a spacing is between the facing planes of atoms.", "known_errors": ["Against measurements, r²SCAN+rVV10's mean absolute error, as a share of their mean, is 16% for the steps of BN's and four dichalcogenides' parallel stacks of 2 to 6 layers (chiefly Wang et al., arXiv:2108.07659, and Cao et al., arXiv:2407.20303; 14 values, mostly too low; 18% in changes between like cases, with 13 of 16 the right way; mark met); 2.8% for a BN bilayer's steps up to 1.7 GPa (arXiv:2609.30491; 5 values, mostly too high; 13% in changes between like cases, with 10 of 10 the right way; mark met); 6% for the splittings at K between the layers of WSe₂ (2 values; 36% in changes between like cases, with 1 of 1 the right way; mark met); 7% for bilayers' shear modes (10 values, mostly too low; 29% in changes between like cases, with 4 of 4 the right way; mark met); 6% for their breathing modes (7 values, mostly too low; 48% in changes between like cases, with 5 of 5 the right way; mark met); 51% for a shear wall's width in WS₂ (Weston et al., arXiv:1911.12664, who don't define it; 1 value, too high; mark missed); 0.3% for hexagonal layers' lattice constants, against their bulk crystals' (11 values, mostly too high; 2.2% in changes between like cases, with 53 of 53 the right way; mark met); 1.6% for the distances between layers' middles, against their bulk crystals' (13 values, mostly too high; 3.4% in changes between like cases, with 67 of 67 the right way; mark met). The marks are our own, and were set beforehand.", "Barriers and binding energies weren't checked against measurements. In an early sample of these bilayers, the bridge's energy differs from the RPA's by 6% (40 cases, and 30% at worst) in r²SCAN+rVV10, and by 77% (40 cases, mostly above, and 124% at worst) in HSE06-D3(BJ). Neither the RPA nor HSE06-D3(BJ) has its own spacings, on which that energy depends steeply.", "The LDA has no long-range dispersion. Its binding energies in an early sample of bilayers differ from r²SCAN+rVV10's by 34% (144 cases, mostly below, and 50% at worst).", "In an early sample, Quantum ESPRESSO differs from VASP by 7% (47 cases, mostly below, and at worst −9.9 against +1.9 mV) in the step, and 11% (56 cases, mostly below, and 18% at worst) in the bridge's energy. Each such percentage is the sum of the differences' sizes over the sum of the values'. A later case can differ by more than the sample's worst.", "A Janus layer's own step differs between the codes through Quantum ESPRESSO's potentials, which were made for PBE. In one MoSSe layer its step is 11% under VASP's with PseudoDojo's and 5% over with SG15's, while harder potentials move VASP's by under 2%.", "Band edges and gaps weren't checked against measurements. These methods' gaps, HSE06's included, are usually under a free layer's quasiparticle gap."], "layers_from_the_bottom": [{"layer": "GaSe-type AlSe", "structure": "of GaSe's type", "r²SCAN+rVV10": {"own_lattice_constant_A": 3.741, "strain_percent": 0.0, "size_of_its_own_step_V": 0.0}}], "symmetry": "The pair has a centre of inversion at every shift, so no stacking has a dipole, and it isn't a sliding ferroelectric.", "lattice_constant_A": {"r²SCAN+rVV10": 3.741, "rev-vdW-DF2": 3.755, "optB86b-vdW": 3.75, "LDA": 3.696}, "binding_energy_in_the_lower_hollow_meV_per_A2": {"r²SCAN+rVV10": 14.13, "LDA": 8.23}, "stackings": {"first hollow": {"sites": "AbbA BaaB", "spacing_A": {"r²SCAN+rVV10": 3.388, "rev-vdW-DF2": 3.299, "optB86b-vdW": 3.304, "LDA": 3.202}, "upward_force_left_on_the_upper_layer_eV_per_A_per_cell": {"HSE06-D3(BJ)": -0.076}, "shear_mode_of_rigid_layers_per_cm": {"r²SCAN+rVV10": 14.1, "optB86b-vdW": 14.3, "LDA": 14.5}, "breathing_mode_of_rigid_layers_per_cm": {"r²SCAN+rVV10": 29.4, "rev-vdW-DF2": 30.5, "optB86b-vdW": 30.4, "LDA": 29.8}, "gap_eV": {"r²SCAN+rVV10": 1.901, "rev-vdW-DF2": 1.627, "rev-vdW-DF2 with spin–orbit coupling": 1.615, "optB86b-vdW": 1.646, "LDA": 1.505, "HSE06": 2.288}, "valence_and_conduction_edges_against_the_vacuum_above_eV": {"r²SCAN+rVV10": [-5.821, -3.92], "rev-vdW-DF2": [-5.791, -4.165], "rev-vdW-DF2 with spin–orbit coupling": [-5.779, -4.164], "optB86b-vdW": [-5.765, -4.119], "LDA": [-5.773, -4.268], "HSE06": [-6.102, -3.814]}, "their_places": {"r²SCAN+rVV10": ["0.21 of the way from Γ to K, with 50% and 50% on the layers from the bottom", "M, with 50% and 50% on the layers from the bottom"], "rev-vdW-DF2 with spin–orbit coupling": ["0.21 of the way from Γ to K, with 50% and 50% on the layers from the bottom", "M, with 50% and 50% on the layers from the bottom"], "HSE06": ["0.21 of the way from Γ to K, with 50% and 50% on the layers from the bottom", "M, with 50% and 50% on the layers from the bottom"]}}, "second hollow": {"sites": "AbbA CbbC", "energy_over_the_first_hollow_meV_per_cell": {"r²SCAN+rVV10": 2.72, "rev-vdW-DF2": -0.2, "optB86b-vdW": -0.07, "LDA": 3.75, "HSE06-D3(BJ)": 0.12}, "spacing_A": {"r²SCAN+rVV10": 3.375, "rev-vdW-DF2": 3.257, "optB86b-vdW": 3.267, "LDA": 3.169}, "upward_force_left_on_the_upper_layer_eV_per_A_per_cell": {"HSE06-D3(BJ)": -0.078}, "shear_mode_of_rigid_layers_per_cm": {"r²SCAN+rVV10": 13.9, "optB86b-vdW": 15.0, "LDA": 14.6}, "breathing_mode_of_rigid_layers_per_cm": {"r²SCAN+rVV10": 27.5, "rev-vdW-DF2": 29.0, "optB86b-vdW": 29.0, "LDA": 27.5}, "gap_eV": {"r²SCAN+rVV10": 1.981, "rev-vdW-DF2": 1.697, "rev-vdW-DF2 with spin–orbit coupling": 1.685, "optB86b-vdW": 1.719, "LDA": 1.585, "HSE06": 2.373}, "valence_and_conduction_edges_against_the_vacuum_above_eV": {"r²SCAN+rVV10": [-5.813, -3.832], "rev-vdW-DF2": [-5.773, -4.076], "rev-vdW-DF2 with spin–orbit coupling": [-5.761, -4.076], "optB86b-vdW": [-5.748, -4.029], "LDA": [-5.755, -4.17], "HSE06": [-6.094, -3.721]}, "their_places": {"r²SCAN+rVV10": ["0.21 of the way from Γ to K, with 50% and 50% on the layers from the bottom", "0.92 of the way from Γ to M, with 50% and 50% on the layers from the bottom"], "rev-vdW-DF2 with spin–orbit coupling": ["0.21 of the way from Γ to K, with 50% and 50% on the layers from the bottom", "0.92 of the way from Γ to M, with 50% and 50% on the layers from the bottom"], "HSE06": ["0.21 of the way from Γ to K, with 50% and 50% on the layers from the bottom", "0.92 of the way from Γ to M, with 50% and 50% on the layers from the bottom"]}}, "bridge": {"sites": "midway between the hollows", "energy_over_the_first_hollow_meV_per_cell": {"r²SCAN+rVV10": 13.07, "LDA": 13.22, "HSE06-D3(BJ)": 18.64}, "spacing_A": {"r²SCAN+rVV10": 3.496, "LDA": 3.305}, "upward_force_left_on_the_upper_layer_eV_per_A_per_cell": {"HSE06-D3(BJ)": -0.078}}, "eclipsed": {"sites": "AbbA AccA", "energy_over_the_first_hollow_meV_per_cell": {"r²SCAN+rVV10": 59.6, "LDA": 49.36, "HSE06-D3(BJ)": 89.51}, "spacing_A": {"r²SCAN+rVV10": 3.977, "rev-vdW-DF2": 3.858, "optB86b-vdW": 3.854, "LDA": 3.826}, "upward_force_left_on_the_upper_layer_eV_per_A_per_cell": {"HSE06-D3(BJ)": -0.069}}}, "sliding_between_the_hollows": {"methods_agree_on_the_lower_hollow": "too small to tell in some", "barrier_from_the_lower_hollow_meV_per_cell": {"r²SCAN+rVV10": 13.16, "LDA": 13.4}, "barrier_from_the_lower_hollow_meV_per_A2": {"r²SCAN+rVV10": 1.086, "LDA": 1.133}, "barrier_from_the_higher_hollow_meV_per_cell": {"r²SCAN+rVV10": 10.44, "LDA": 9.64}, "largest_shear_stress_out_of_the_lower_hollow_MPa": {"r²SCAN+rVV10": 241.0, "LDA": 246.0}}, "r²SCAN+rVV10_along_the_long_diagonal": {"shift_from_the_eclipsed_stacking_A": [0.0, 1.08, 2.16, 2.7, 3.24, 3.78, 4.32, 5.4], "energy_meV_per_cell": [59.6, 36.52, 0.0, 7.01, 13.07, 9.17, 2.72, 37.56], "spacing_A": [3.977, 3.699, 3.388, 3.436, 3.496, 3.423, 3.375, 3.702]}, "r²SCAN+rVV10_structure_in_the_first_hollow": {"cell_A": [[3.24, -1.8706, 0.0], [3.24, 1.8706, 0.0], [0.0, 0.0, 27.0]], "fractional_positions": {"Se": "0.0000 0.0000 0.2569; 0.0000 0.0000 0.4373; 0.3333 0.3333 0.5627; 0.3333 0.3333 0.7431", "Al": "0.3333 0.3333 0.2994; 0.3333 0.3333 0.3948; 0.0000 0.0000 0.6052; 0.0000 0.0000 0.7006"}}, "run_times": ["r²SCAN+rVV10 relaxation in VASP, 6 runs (4 to 8 atoms): 96 to 444 s each on 8 vCPUs (AMD EPYC, Intel Xeon).", "r²SCAN+rVV10 relaxation in VASP, 5 runs (8 atoms): 314 to 580 s each on 16 vCPUs (AMD EPYC, Intel Xeon).", "r²SCAN+rVV10 single point and bands in VASP, 2 runs (8 atoms): 100 to 149 s each on 16 vCPUs (AMD EPYC).", "r²SCAN+rVV10 single points in VASP, 2 runs (8 atoms): 455 to 827 s each on 8 vCPUs (AMD EPYC).", "rev-vdW-DF2 relaxation in VASP, 10 runs (4 to 8 atoms): 41 to 336 s each on 8 vCPUs (AMD EPYC).", "rev-vdW-DF2 single point and bands in VASP, 2 runs (8 atoms): 60 to 77 s each on 16 vCPUs (AMD EPYC, Intel Xeon).", "rev-vdW-DF2 single point and bands with spin–orbit coupling in VASP, 2 runs (8 atoms): 156 to 170 s each on 32 vCPUs (AMD EPYC).", "rev-vdW-DF2 single points in VASP, 2 runs (8 atoms): 253 to 265 s each on 8 vCPUs (AMD EPYC, Intel Xeon).", "optB86b-vdW relaxation in VASP, 10 runs (4 to 8 atoms): 33 to 482 s each on 8 vCPUs (AMD EPYC, Intel Xeon).", "optB86b-vdW single point and bands in VASP, 2 runs (8 atoms): 49 to 64 s each on 16 vCPUs (Intel Xeon).", "optB86b-vdW single points in VASP, 2 runs (8 atoms): 201 to 430 s each on 8 vCPUs (AMD EPYC, Intel Xeon).", "LDA relaxation in VASP, 10 runs (4 to 8 atoms): 16 to 291 s each on 8 vCPUs (AMD EPYC, Intel Xeon).", "LDA single point and bands in VASP, 2 runs (8 atoms): 33 to 43 s each on 16 vCPUs (AMD EPYC, Intel Xeon).", "LDA single points in VASP, 2 runs (8 atoms): 174 to 182 s each on 8 vCPUs (AMD EPYC).", "HSE06-D3(BJ) single point in VASP, 4 runs (8 atoms): 447 to 779 s each on 32 vCPUs (AMD EPYC).", "r²SCAN+rVV10 single points with spin in VASP, 2 runs (8 atoms): 360 to 392 s each on 8 vCPUs (AMD EPYC).", "r²SCAN+rVV10 single points of the layers, together and alone, in VASP, 2 runs (8 atoms): 198 to 299 s each on 8 vCPUs (AMD EPYC).", "r²SCAN+rVV10 relaxation in VASP (8 atoms): 210 s on 32 vCPUs (AMD EPYC)."]}